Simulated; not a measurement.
{"formula": "NaNO2", "space_group": "Imm2", "property": "the electronic and static permittivities, Born charges and optical vibrations at Γ", "method": {"name": "the dielectric response, starting from the crystal as relaxed in RPBE", "program": "our DFT code", "run_in": "RPBE", "as_run": ["Our DFT code calculated the response to a field and the vibrations at Γ by perturbation theory in RPBE, for the relaxed crystal."], "by_quantity": ["birefringence: RPBE, of the electrons alone, at long wavelengths; in size", "refractive index: RPBE, of the electrons alone, at long wavelengths"], "in_general": "Perturbation theory gives the electronic permittivity and, except in most magnets, the Born charges. Where it can't take the ground state's functional, another stands in. Harmonic vibrations give the ions' part. Against measurements, r²SCAN's electronic permittivity was typically 5% off (HSE06's 2%), at worst 31% high or 66% low, and the top frequency 3%. Across 120 crystals, r²SCAN's static permittivity was typically 4% off below 20, and 21% above. Our DFT code gives the electrons' response and force constants. A repeat uses VASP. Our own scripts take slopes where runs give only forces or Berry phases, impose symmetry and sum rules, find the modes, and apply Gonze and Lee's formulas."}, "notes": ["Our DFT code calculated the response to a field and the vibrations at Γ by perturbation theory in RPBE, for the relaxed crystal."], "structure": {"cell": {"a": 3.831, "b": 5.586, "c": 5.755}, "sites": [["Na", "2a", 0, 0, 0], ["N", "2a", 0, 0, 0.4637], ["O", "4d", 0, 0.1918, 0.5834]], "relaxed_in": "RPBE", "starting_structure": "a measured one from the Crystallography Open Database"}, "values": {"electronic_permittivity": 2.09, "static_permittivity": 6.4, "refractive_index": 1.444, "birefringence": 0.275, "lowest_optical_vibration_at_Γ_in_cm⁻¹": 104, "highest_vibration_at_Γ_without_the_longitudinal_shift_in_cm⁻¹": 1295, "highest_vibration_at_Γ_with_the_longitudinal_shift_in_cm⁻¹": 1298}, "notes_on_the_results": {"notes": ["Electronic permittivity ε∞, with the ions held: 1.73 along a, 2.53 along b and 2.00 along c, with a mean of 2.09. Well below the gap and above the vibrations, the mean gives a refractive index of 1.444, and the birefringence is 0.275.", "Born charges in e, as means over directions: Na +1.13, N +0.84 (principal values −0.15, +0.11 and +2.54), O −0.98 (principal values −2.02, −0.48 and −0.45). For a shift and a field along c they are +1.11, +0.11 and −0.61.", "Static permittivity, with the ions free and the cell held: 6.77 along a, 8.24 along b and 4.29 along c, with a mean of 6.43. Of the 4.35 that the ions add to the mean, 1.65 comes from the vibration at 105 cm⁻¹ (kinetic energy 66% Na, 18% N and 17% O), 1.62 from that at 132 cm⁻¹ (62% Na, 25% O and 13% N) and 0.76 from that at 170 cm⁻¹ (67% Na and 24% O). The polar vibrations' mean frequency, weighted by what each adds and taken over inverse squares, is 126 cm⁻¹.", "Optical vibrations at Γ, without the longitudinal shift, in cm⁻¹: 104, 105*, 132*, 154*, 170*, 247*, 797*, 1170*, 1295*. Those marked * are infrared-active. The lowest one's kinetic energy is 100% O, and the highest one's 53% N and 47% O. With the field that a long polar wave brings, the highest frequency in any direction is 1298 cm⁻¹."]}, "run_times": {"this_calculation": ["Our DFT code, RPBE DFPT Γ-point phonons, permittivity and Born charges with their ground state (4 atoms, 256 k-points, 512-point k-mesh for the field's response in a reduced basis): 37 s on 4 vCPUs (AMD EPYC)."]}}